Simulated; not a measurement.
{"formula": "Na2LiInF6", "space_group": "P2_1/c", "property": "Bader charges", "method": {"name": "r²SCAN, with Bader's analysis of the density", "program": "our DFT code", "known_error": "In our tests on over 100 crystals, our DFT code's and VASP's mean charges of an element differed by 0.01 e in the median, and by about 0.3 e at most, in perchlorates, where our DFT code's match a calculation with all the electrons."}, "notes": ["A Bader charge is not an oxidation state: in a salt it's usually smaller, and in an alloy it also counts how the atoms share the space.", "Our own script averages the atoms' charges, and gives any maximum of the density on a bond between two like atoms of a non-metal or metalloid to those atoms.", "The remaining notes are on the crystal's structure and ground state.", "The gap of a halide in r²SCAN is typically 25 to 35% too narrow, by our tests."], "values": {"mean_charges_e": {"Na": 0.91, "Li": 0.92, "In": 2.16, "F": -0.82}, "mean_basin_volumes_Å3": {"Na": 8.2, "Li": 3.0, "In": 11.0, "F": 14.9}}, "structure": {"cell": {"a": 5.409, "b": 5.621, "c": 9.44, "beta": 123.28}, "sites": [["Na", "4e", 0.2204, 0.062, 0.7447], ["Li", "2a", 0, 0, 0], ["In", "2d", 0.5, 0, 0.5], ["F", "4e", 0.1341, 0.2026, 0.4416], ["F", "4e", 0.2352, 0.6994, 0.4344], ["F", "4e", 0.3703, 0.0479, 0.25]], "relaxed_in": "r²SCAN", "starting_structure": "a calculated one from the Alexandria database"}, "ground_state": {"method": "r²SCAN", "program": "our DFT code", "energy_above_hull_meV_per_atom": 14, "magnetic_order": "none"}, "run_times": {"this_property": ["Our DFT code, r²SCAN single point with Bader charges (20 atoms, 168 k-points): 16 s on 16 vCPUs (Intel Xeon)."]}}